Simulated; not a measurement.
{"formula": "Ca5C4S", "space_group": "Cm", "property": "electric field gradients and quadrupole couplings", "method": {"name": "r²SCAN", "program": "dft", "known_error": "In our tests on 74 crystals, none a known magnet or with a U, 83 quadrupole couplings lay typically 10% from the measured ones, but small ones can be far off, and in four salts with nearly degenerate d orbitals Fe's Mössbauer splittings were mostly 1.6 to 3 times too large."}, "notes": ["The gradients are for atoms at rest. Vzz is the tensor's principal value of largest size. A coupling is the size of eQVzz/h, for the isotope's tabulated quadrupole moment Q (Stone, IAEA, INDC(NDS)-0833, 2021). A site's number counts its element's sites in the structure's order.", "The gradients are those of the magnetic state, whose order, uneven filling of the orbitals or slight distortion can give a site a gradient or an asymmetry that the structure's symmetry forbids. Where it makes a site's atoms differ, the largest is given. An NQR line leaves out the hyperfine field of that order, which would split it."], "caution": "The crystal's structure or ground state is in some doubt; see the notes after the results.", "structure": {"cell": {"a": 13.11, "b": 3.827, "c": 9.918, "beta": 114.17}, "sites": [["Ca", "2a", 0, 0, 0], ["Ca", "2a", 0.1712, 0, 0.7862], ["Ca", "2a", 0.3761, 0, 0.5706], ["Ca", "2a", 0.5923, 0, 0.3814], ["Ca", "2a", 0.7932, 0, 0.1644], ["C", "2a", 0.3498, 0, 0.0112], ["C", "2a", 0.4318, 0, 0.1372], ["C", "2a", 0.5335, 0, 0.815], ["C", "2a", 0.6192, 0, 0.9374], ["S", "2a", 0.2, 0, 0.2883]], "relaxed_in": "r²SCAN", "starting_structure": "a calculated one from the Open Quantum Materials Database"}, "values": {"sites": {"Ca1": {"Vzz_1e21_V_per_m2": 2.66, "asymmetry": 0.13, "isotope": "43Ca", "quadrupole_coupling_size_MHz": 2.62, "highest_NQR_line_MHz": 0.56}, "Ca2": {"Vzz_1e21_V_per_m2": -2.81, "asymmetry": 0.38, "isotope": "43Ca", "quadrupole_coupling_size_MHz": 2.77, "highest_NQR_line_MHz": 0.585}, "Ca3": {"Vzz_1e21_V_per_m2": -6.4, "asymmetry": 0.09, "isotope": "43Ca", "quadrupole_coupling_size_MHz": 6.31, "highest_NQR_line_MHz": 1.35}, "Ca4": {"Vzz_1e21_V_per_m2": -2.22, "asymmetry": 0.56, "isotope": "43Ca", "quadrupole_coupling_size_MHz": 2.19, "highest_NQR_line_MHz": 0.454}, "Ca5": {"Vzz_1e21_V_per_m2": -0.51, "asymmetry": 0.49, "isotope": "43Ca", "quadrupole_coupling_size_MHz": 0.499, "highest_NQR_line_MHz": 0.104}, "C1": {"Vzz_1e21_V_per_m2": -6.61, "asymmetry": 0.04}, "C2": {"Vzz_1e21_V_per_m2": -6.09, "asymmetry": 0.05}, "C3": {"Vzz_1e21_V_per_m2": -6.67, "asymmetry": 0.01}, "C4": {"Vzz_1e21_V_per_m2": -6.23, "asymmetry": 0.03}, "S": {"Vzz_1e21_V_per_m2": -1.31, "asymmetry": 0.76, "Vzz_axis": "along b", "isotope": "33S", "quadrupole_coupling_size_MHz": 2.19, "highest_NQR_line_MHz": 1.2}}}, "ground_state": {"method": "r²SCAN", "program": "dft", "energy_above_hull_meV_per_atom": 119, "magnetic_order": "ferromagnetic", "kind_of_order_is_decided_in_this_method": false}, "notes_on_the_results": {"notes": ["By Löwdin's projections, S's p orbital along the axis of Vzz holds 1.66 electrons, and the two across it 1.64 each on average. These counts move charge from anions to cations, so they compare only between sites with like neighbours, and to about 0.03 electron. In our tests an imbalance of under 0.2 electron followed the gradient poorly.", "At Ca1, Ca2, Ca3, Ca4, Ca5, C1, C2, C3 and C4, a coarser mesh of k-points may change the gradient by up to a quarter, or by 0.04 × 10²¹ V/m² where it is small.", "The remaining notes are on the crystal's structure and ground state.", "The magnetic order is undecided, since no order with opposed spins was tried. DFT often gives a metal weak moments that the real one lacks, so this one's may not be real."]}, "run_times": {"this_property": ["r²SCAN single point with electric field gradients, 2 runs (10 atoms, spin-polarised): 2.1 min (960 k-points) and 4.2 min (2,100 k-points) on 16 vCPUs (AMD EPYC).", "r²SCAN single point (10 atoms, 400 k-points, spin-polarised): 66 s on 16 vCPUs (AMD EPYC).", "Together these used 2.0 vCPU-hours."]}}